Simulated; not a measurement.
{"material": "Pt₂Si on diamond(111)", "family": "contacts to diamond", "design": {"semiconductor": "diamond", "face": "(111)", "contact": "Pt2Si", "termination": null}, "name": "Pt₂Si on diamond(111)", "semiconductor": "diamond", "semiconductor_face": "(111)", "contact": "Pt2Si", "contact_structure": "ThH₂ type", "contact_space_group": "I4/mmm", "spin": "none, so any magnetic order is left out", "terminating_element": null, "segregated_element": null, "method": "Periodic cells of alternating semiconductor and contact, each with two interfaces and its own orientation of the contact, which takes the strain. The learned potential PET-MAD chose each cell's endings and arrangement. Our DFT code then relaxed all but the semiconductor's middle in r²SCAN (PAW, 480 eV). A barrier joins r²SCAN's Fermi level to the bulk's HSE06 band edges through the electrostatic potential in that middle, with spin–orbit coupling in the valence edge. It and the interface energy are means of the cell's two interfaces. The interface energy is against the bulk semiconductor and the strained contact, whose strain energy is the learned potential's, at the chemical potentials given, and against the pure element for any added atoms. A relaxation has settled once its forces are under 0.12 eV/Å and the next step promises under 0.03 eV, or once they are under 0.35 eV/Å and two steps have gained under 0.03 eV.", "check_against_measurements": {"summary": "This method failed its comparison with measurements on such contacts. Against published hole barriers of 38 contacts on bare or terminated diamond, it was 0.62 eV off (root mean square), and 0.31 eV too high on average. The difference between two contacts or terminations was 0.66 eV off, which ties with the 0.67 eV of predicting none. Compounds and interface energies are unchecked. That comparison came before terminated faces were made to keep their order, and a rerun of most of those cases was no better. The calculated gap is 5.30 eV, against a measured 5.47 (as quoted by Baumann and Nemanich, Journal of Applied Physics 83, 2072, 1998). So these values are this method's, and aren't known to be a real contact's.", "properties": {}}, "notes": ["every interface is clean and at 0 K; the search lets the outer 3 to 4 Å of each crystal mix, which for a reactive metal can take up most or all of the contact, as that may be only 11 Å thick", "the search is short and can miss the lowest arrangement, and the barriers have no image lowering or band bending", "the k-mesh is shifted to leave out the zone's centre, so states at a band's very edge aren't sampled; a negative barrier means that the Fermi level lies in the band, and its size is rough", "VASP supplied the band edges' small steps from the k-mesh to the true extrema, and the spin–orbit shift"], "caution": "Some of these results are doubtful; see the notes after them.", "electron_barrier_eV": 4.43, "hole_barrier_eV": 0.87, "hse06_band_gap_eV": 5.3, "interface_energy_J_per_m2": 2.99, "values_are": "means over the cells", "cells_without_a_result": 0, "barrier_standard_error_eV": 0.1, "barrier_standard_error_is": "from the 0.14 eV by which such a contact's cells usually scatter", "chemical_potentials_against_the_elements_eV": {"C": 0.0, "Pt": -0.58, "Si": -1.16}, "cells": [{"contact_face": "(101)", "contact_strains_percent": [-2.5, -6.8], "area_angstrom2": 38.4, "formula": "C140Pt26Si15", "electron_barrier_eV": 4.41, "hole_barrier_eV": 0.89, "interface_energy_J_per_m2": 2.91, "k_mesh": [6, 6, 1], "largest_force_eV_per_angstrom": 0.269, "relaxation_settled": true, "thickest_mixed_layer_angstrom": 0.0, "contact_atoms": 41, "contact_atoms_over_3.6_angstrom_from_the_semiconductors": 27, "structure_from_the_learned_potential": {"lattice_angstrom": [[-1.259, 6.541, 0.0], [-5.035, -4.361, 0.0], [0.54, 0.315, 36.52]], "species": ["Pt", "Pt", "Pt", "Pt", "Pt", "Pt", "Pt", "Si", "Si", "Si", "C", "C", "C", "C", "C", "C", "C", "C", "C", "C", "C", "C", "C", "C", "C", "C", "C", "C", "C", "C", "C", "C", "C", "C", "C", "C", "C", "C", "C", "C", "C", "C", "C", "C", "C", "C", "C", "C", "C", "C", "C", "C", "C", "C", "C", "C", "C", "C", "C", "C", "C", "C", "C", "C", "C", "C", "C", "C", "C", "C", "C", "C", "C", "C", "C", "C", "C", "C", "C", "C", "C", "C", "C", "C", "C", "C", "C", "C", "C", "C", "C", "C", "C", "C", "C", "C", "C", "C", "C", "C", "C", "C", "C", "C", "C", "C", "C", "C", "C", "C", "C", "C", "C", "C", "C", "C", "C", "C", "C", "C", "C", "C", "C", "C", "C", "C", "C", "C", "C", "C", "C", "C", "C", "C", "C", "C", "C", "C", "C", "C", "C", "C", "C", "C", "C", "C", "C", "C", "C", "C", "Si", "Si", "Si", "Pt", "Pt", "Pt", "Pt", "Pt", "Pt", "Pt", "Si", "Si", "Si", "Pt", "Pt", "Pt", "Pt", "Pt", "Pt", "Si", "Si", "Si", "Pt", "Pt", "Pt", "Pt", "Pt", "Pt", "Si", "Si", "Si"], "cartesian_positions_angstrom": [[-0.473, 1.052, -15.036], [-2.995, 3.759, -14.867], [-4.203, 0.186, -14.844], [-3.606, -1.924, -12.835], [-3.804, 2.003, -12.731], [-1.222, 2.346, -12.722], [-1.419, 6.351, -12.706], [-2.564, 4.269, -12.41], [-5.066, 0.02, -12.397], [-2.448, 0.112, -12.374], [-3.766, -2.169, -10.552], [-1.275, 6.519, -10.539], [-3.782, 2.164, -10.543], [-1.252, 2.197, -10.535], [-2.531, 4.349, -10.5], [-2.522, 0.01, -10.49], [-5.027, -0.006, -10.494], [-5.041, 2.9, -10.103], [-5.028, -1.458, -10.041], [-2.525, 2.898, -10.035], [-1.256, 0.734, -10.043], [-2.519, -1.452, -10.015], [-1.263, 5.078, -10.009], [-3.78, 0.73, -10.002], [-5.041, 2.907, -8.493], [-5.035, -1.463, -8.474], [-2.518, 2.897, -8.469], [-1.258, 0.728, -8.476], [-2.525, -1.46, -8.466], [-3.779, 0.727, -8.463], [-1.262, 5.087, -8.465], [-5.038, -2.912, -7.967], [-3.783, 3.627, -7.97], [-5.038, 1.455, -7.963], [-1.263, -0.729, -7.962], [-1.257, 3.631, -7.963], [-3.781, -0.733, -7.958], [-2.52, 1.449, -7.957], [-1.262, -0.726, -6.42], [-5.037, -2.908, -6.419], [-3.777, 3.632, -6.422], [-2.514, 1.452, -6.417], [-1.258, 3.631, -6.418], [-3.776, -0.73, -6.416], [-5.035, 1.458, -6.418], [-2.517, 4.36, -5.905], [-1.259, 2.179, -5.905], [-5.034, -0.0, -5.909], [-3.779, -2.185, -5.906], [-2.519, -0.001, -5.902], [-0.002, -0.0, -5.907], [-3.774, 2.18, -5.903], [-5.042, 0.001, -4.37], [-2.52, 4.358, -4.364], [-2.523, -0.004, -4.364], [-1.256, 2.18, -4.369], [-6.297, 2.183, -4.368], [-3.78, -2.181, -4.368], [-3.775, 2.179, -4.364], [-5.037, -1.452, -3.853], [-1.263, 5.09, -3.854], [-3.782, 0.724, -3.854], [-5.036, 2.906, -3.856], [-1.264, 0.726, -3.855], [-2.515, 2.903, -3.853], [-2.522, -1.458, -3.853], [-5.036, -1.454, -2.313], [-1.259, 5.088, -2.313], [-3.777, 0.727, -2.313], [-5.036, 2.907, -2.313], [-1.259, 0.727, -2.313], [-2.518, 2.907, -2.313], [-2.518, -1.454, -2.313], [-3.777, -0.727, -1.799], [-5.036, 1.454, -1.799], [-2.518, 1.454, -1.799], [-3.777, 3.634, -1.799], [-5.036, -2.907, -1.799], [-1.259, 3.634, -1.799], [-1.259, -0.727, -1.799], [-3.777, -0.727, -0.257], [-5.036, 1.454, -0.257], [-2.518, 1.454, -0.257], [-3.777, 3.634, -0.257], [-5.036, -2.907, -0.257], [-1.259, 3.634, -0.257], [-1.259, -0.727, -0.257], [-2.518, 0.0, 0.257], [-3.777, 2.18, 0.257], [-1.259, 2.18, 0.257], [-2.518, 4.361, 0.257], [-3.777, -2.18, 0.257], [-5.036, 0.0, 0.257], [-1.259, 6.541, 0.257], [-2.518, 0.0, 1.799], [-3.777, 2.18, 1.799], [-1.259, 2.18, 1.799], [-2.518, 4.361, 1.799], [-3.777, -2.18, 1.799], [-5.036, 0.0, 1.799], [-1.259, 6.541, 1.799], [-1.259, 0.727, 2.313], [-2.518, 2.907, 2.313], [-5.036, -1.454, 2.313], [-1.259, 5.088, 2.313], [-2.518, -1.454, 2.313], [-3.777, 0.727, 2.313], [-5.036, 2.907, 2.313], [-1.255, 0.727, 3.854], [-2.517, 2.907, 3.852], [-5.033, -1.451, 3.852], [-1.255, 5.087, 3.858], [-2.516, -1.454, 3.855], [-3.774, 0.725, 3.854], [-5.036, 2.902, 3.854], [-1.258, -0.726, 4.366], [-1.258, 3.63, 4.368], [-5.034, -2.905, 4.364], [-3.774, -0.728, 4.368], [-5.03, 1.452, 4.371], [-2.518, 1.454, 4.365], [-3.777, 3.628, 4.362], [-5.034, -2.906, 5.901], [-1.256, -0.72, 5.907], [-3.769, -0.728, 5.905], [-1.256, 3.634, 5.907], [-2.519, 1.458, 5.91], [-5.029, 1.456, 5.917], [-3.772, 3.631, 5.903], [-2.514, 4.364, 6.406], [-3.773, -2.187, 6.405], [-1.261, 2.174, 6.415], [-2.518, 0.009, 6.415], [-5.026, -0.001, 6.41], [-6.29, 2.189, 6.414], [-3.773, 2.181, 6.436], [-2.514, 4.371, 7.952], [-3.772, -2.18, 7.946], [-5.032, 0.004, 7.96], [-1.262, 2.174, 7.981], [-6.282, 2.19, 7.976], [-2.522, 0.009, 7.984], [-3.766, 2.186, 8.049], [-5.035, -1.46, 8.431], [-2.524, -1.444, 8.438], [-1.248, 5.102, 8.442], [-2.497, 2.932, 8.485], [-1.259, 0.712, 8.477], [-5.028, 2.924, 8.489], [-3.784, 0.714, 8.505], [-5.1, -1.557, 10.314], [-2.481, -1.469, 10.343], [-1.206, 5.185, 10.354], [-2.353, 3.103, 10.652], [-1.294, 0.568, 10.668], [-5.008, 3.096, 10.685], [-3.943, 0.477, 10.793], [-3.309, -1.651, 12.799], [-5.811, 1.306, 12.819], [-2.023, 1.861, 12.986], [-4.948, -3.107, 13.794], [-2.444, 4.118, 13.587], [-3.754, 0.499, 13.737], [-4.105, 2.733, 14.68], [-5.429, -0.904, 14.671], [-1.601, -0.296, 14.658], [-4.976, -3.104, 16.33], [-2.45, 4.134, 16.373], [-3.696, 0.513, 16.321], [-1.612, -0.223, 17.217], [-4.126, 2.696, 17.236], [-5.379, -0.926, 17.255], [-5.803, 1.256, 18.087], [-2.016, 1.957, 18.14], [-3.293, -1.664, 18.154], [-1.546, -0.248, 19.801], [-4.157, 2.644, 19.794], [-5.393, -0.836, 19.814], [-3.239, -1.646, 20.71], [-5.809, 1.277, 20.941], [-2.04, 1.96, 20.658]]}, "structure_relaxed_in_r2scan": {"lattice_angstrom": [[-1.259, 6.541, 0.0], [-5.035, -4.361, 0.0], [0.487, 0.233, 36.623]], "species": ["Pt", "Pt", "Pt", "Pt", "Pt", "Pt", "Pt", "Si", "Si", "Si", "C", "C", "C", "C", "C", "C", "C", "C", "C", "C", "C", "C", "C", "C", "C", "C", "C", "C", "C", "C", "C", "C", "C", "C", "C", "C", "C", "C", "C", "C", "C", "C", "C", "C", "C", "C", "C", "C", "C", "C", "C", "C", "C", "C", "C", "C", "C", "C", "C", "C", "C", "C", "C", "C", "C", "C", "C", "C", "C", "C", "C", "C", "C", "C", "C", "C", "C", "C", "C", "C", "C", "C", "C", "C", "C", "C", "C", "C", "C", "C", "C", "C", "C", "C", "C", "C", "C", "C", "C", "C", "C", "C", "C", "C", "C", "C", "C", "C", "C", "C", "C", "C", "C", "C", "C", "C", "C", "C", "C", "C", "C", "C", "C", "C", "C", "C", "C", "C", "C", "C", "C", "C", "C", "C", "C", "C", "C", "C", "C", "C", "C", "C", "C", "C", "C", "C", "C", "C", "C", "C", "Si", "Si", "Si", "Pt", "Pt", "Pt", "Pt", "Pt", "Pt", "Pt", "Si", "Si", "Si", "Pt", "Pt", "Pt", "Pt", "Pt", "Pt", "Si", "Si", "Si", "Pt", "Pt", "Pt", "Pt", "Pt", "Pt", "Si", "Si", "Si"], "cartesian_positions_angstrom": [[-0.403, 1.056, -15.035], [-2.855, 3.841, -14.879], [-4.204, 0.315, -14.92], [-3.588, -1.846, -13.032], [-3.784, 2.048, -12.71], [-1.188, 2.336, -12.736], [-1.396, 6.35, -12.702], [-2.569, 4.261, -12.409], [-5.047, 0.038, -12.395], [-2.44, 0.139, -12.386], [-3.772, -2.17, -10.52], [-1.276, 6.516, -10.539], [-3.777, 2.168, -10.541], [-1.248, 2.199, -10.53], [-2.53, 4.348, -10.506], [-2.524, 0.009, -10.497], [-5.029, -0.001, -10.498], [-5.04, 2.901, -10.109], [-5.028, -1.45, -10.052], [-2.521, 2.9, -10.039], [-1.257, 0.734, -10.054], [-2.522, -1.452, -10.036], [-1.266, 5.077, -10.019], [-3.78, 0.729, -10.007], [-5.042, 2.908, -8.498], [-5.036, -1.46, -8.477], [-2.526, 2.895, -8.477], [-1.256, 0.728, -8.479], [-2.523, -1.459, -8.475], [-3.781, 0.731, -8.467], [-1.266, 5.083, -8.471], [-5.036, -2.909, -7.972], [-3.786, 3.63, -7.972], [-5.043, 1.457, -7.974], [-1.261, -0.728, -7.969], [-1.264, 3.624, -7.971], [-3.778, -0.731, -7.968], [-2.518, 1.448, -7.964], [-1.255, -0.722, -6.422], [-5.032, -2.906, -6.423], [-3.777, 3.634, -6.423], [-2.515, 1.451, -6.422], [-1.255, 3.634, -6.425], [-3.78, -0.723, -6.424], [-5.032, 1.458, -6.429], [-2.514, 4.362, -5.915], [-1.257, 2.18, -5.913], [-5.035, 0.004, -5.907], [-3.775, -2.177, -5.912], [-2.517, -0.003, -5.911], [0.006, 0.002, -5.912], [-3.774, 2.182, -5.909], [-5.04, -0.001, -4.364], [-2.523, 4.361, -4.37], [-2.523, -0.001, -4.369], [-1.261, 2.179, -4.371], [-6.302, 2.18, -4.369], [-3.78, -2.183, -4.37], [-3.777, 2.183, -4.367], [-5.038, -1.456, -3.856], [-1.263, 5.087, -3.855], [-3.78, 0.729, -3.855], [-5.04, 2.904, -3.855], [-1.265, 0.727, -3.854], [-2.517, 2.907, -3.854], [-2.523, -1.454, -3.855], [-5.036, -1.454, -2.313], [-1.259, 5.088, -2.313], [-3.777, 0.727, -2.313], [-5.036, 2.907, -2.313], [-1.259, 0.727, -2.313], [-2.518, 2.907, -2.313], [-2.518, -1.454, -2.313], [-3.777, -0.727, -1.799], [-5.036, 1.454, -1.799], [-2.518, 1.454, -1.799], [-3.777, 3.634, -1.799], [-5.036, -2.907, -1.799], [-1.259, 3.634, -1.799], [-1.259, -0.727, -1.799], [-3.777, -0.727, -0.257], [-5.036, 1.454, -0.257], [-2.518, 1.454, -0.257], [-3.777, 3.634, -0.257], [-5.036, -2.907, -0.257], [-1.259, 3.634, -0.257], [-1.259, -0.727, -0.257], [-2.518, 0.0, 0.257], [-3.777, 2.18, 0.257], [-1.259, 2.18, 0.257], [-2.518, 4.361, 0.257], [-3.777, -2.18, 0.257], [-5.036, 0.0, 0.257], [-1.259, 6.541, 0.257], [-2.518, 0.0, 1.799], [-3.777, 2.18, 1.799], [-1.259, 2.18, 1.799], [-2.518, 4.361, 1.799], [-3.777, -2.18, 1.799], [-5.036, 0.0, 1.799], [-1.259, 6.541, 1.799], [-1.259, 0.727, 2.313], [-2.518, 2.907, 2.313], [-5.036, -1.454, 2.313], [-1.259, 5.088, 2.313], [-2.518, -1.454, 2.313], [-3.777, 0.727, 2.313], [-5.036, 2.907, 2.313], [-1.26, 0.728, 3.854], [-2.517, 2.904, 3.854], [-5.034, -1.451, 3.854], [-1.258, 5.087, 3.859], [-2.517, -1.455, 3.856], [-3.776, 0.728, 3.856], [-5.032, 2.909, 3.856], [-1.259, -0.725, 4.37], [-1.258, 3.631, 4.37], [-5.037, -2.906, 4.363], [-3.774, -0.726, 4.367], [-5.034, 1.456, 4.368], [-2.519, 1.453, 4.371], [-3.772, 3.631, 4.372], [-5.034, -2.905, 5.906], [-1.254, -0.722, 5.916], [-3.775, -0.727, 5.91], [-1.255, 3.635, 5.915], [-2.521, 1.453, 5.92], [-5.032, 1.458, 5.916], [-3.772, 3.628, 5.917], [-2.514, 4.361, 6.416], [-3.773, -2.187, 6.413], [-1.263, 2.177, 6.42], [-2.519, 0.002, 6.419], [-5.026, 0.005, 6.418], [-6.29, 2.191, 6.425], [-3.774, 2.178, 6.441], [-2.513, 4.375, 7.964], [-3.775, -2.18, 7.955], [-5.028, 0.004, 7.977], [-1.26, 2.178, 7.993], [-6.288, 2.19, 7.986], [-2.519, 0.004, 7.994], [-3.766, 2.183, 8.052], [-5.032, -1.457, 8.441], [-2.524, -1.446, 8.44], [-1.246, 5.102, 8.449], [-2.497, 2.936, 8.483], [-1.264, 0.716, 8.474], [-5.029, 2.921, 8.485], [-3.778, 0.714, 8.477], [-5.114, -1.592, 10.329], [-2.504, -1.488, 10.336], [-1.207, 5.191, 10.353], [-2.378, 3.105, 10.649], [-1.324, 0.572, 10.682], [-5.025, 3.044, 10.656], [-3.964, 0.397, 10.953], [-3.289, -1.749, 12.857], [-5.913, 1.275, 12.825], [-2.049, 1.882, 12.986], [-4.982, -3.147, 13.806], [-2.451, 4.103, 13.742], [-3.793, 0.462, 13.627], [-4.129, 2.657, 14.704], [-5.386, -0.944, 14.709], [-1.656, -0.27, 14.699], [-4.977, -3.138, 16.384], [-2.452, 4.119, 16.39], [-3.726, 0.496, 16.375], [-1.623, -0.234, 17.257], [-4.132, 2.674, 17.284], [-5.382, -0.958, 17.309], [-5.814, 1.229, 18.175], [-2.027, 1.947, 18.183], [-3.278, -1.688, 18.198], [-1.61, -0.242, 19.859], [-4.137, 2.681, 19.862], [-5.361, -0.92, 19.868], [-3.218, -1.656, 20.905], [-5.818, 1.244, 20.844], [-2.023, 1.954, 20.771]]}}, {"contact_face": "(101)", "contact_strains_percent": [-2.5, -6.8], "area_angstrom2": 38.4, "formula": "C140Pt26Si15", "electron_barrier_eV": 4.45, "hole_barrier_eV": 0.85, "interface_energy_J_per_m2": 3.07, "k_mesh": [6, 6, 1], "largest_force_eV_per_angstrom": 0.312, "relaxation_settled": true, "thickest_mixed_layer_angstrom": 0.0, "contact_atoms": 41, "contact_atoms_over_3.6_angstrom_from_the_semiconductors": 27, "structure_from_the_learned_potential": {"lattice_angstrom": [[-1.259, 6.541, 0.0], [-5.035, -4.361, 0.0], [1.268, 3.639, 36.389]], "species": ["Pt", "Pt", "Pt", "Pt", "Pt", "Pt", "Pt", "Si", "Si", "Si", "C", "C", "C", "C", "C", "C", "C", "C", "C", "C", "C", "C", "C", "C", "C", "C", "C", "C", "C", "C", "C", "C", "C", "C", "C", "C", "C", "C", "C", "C", "C", "C", "C", "C", "C", "C", "C", "C", "C", "C", "C", "C", "C", "C", "C", "C", "C", "C", "C", "C", "C", "C", "C", "C", "C", "C", "C", "C", "C", "C", "C", "C", "C", "C", "C", "C", "C", "C", "C", "C", "C", "C", "C", "C", "C", "C", "C", "C", "C", "C", "C", "C", "C", "C", "C", "C", "C", "C", "C", "C", "C", "C", "C", "C", "C", "C", "C", "C", "C", "C", "C", "C", "C", "C", "C", "C", "C", "C", "C", "C", "C", "C", "C", "C", "C", "C", "C", "C", "C", "C", "C", "C", "C", "C", "C", "C", "C", "C", "C", "C", "C", "C", "C", "C", "C", "C", "C", "C", "C", "C", "Si", "Si", "Si", "Pt", "Pt", "Pt", "Pt", "Pt", "Pt", "Pt", "Si", "Si", "Si", "Pt", "Pt", "Pt", "Pt", "Pt", "Pt", "Si", "Si", "Si", "Pt", "Pt", "Pt", "Pt", "Pt", "Pt", "Si", "Si", "Si"], "cartesian_positions_angstrom": [[-4.224, 0.003, -12.814], [-0.413, 0.69, -12.81], [-2.912, 3.649, -12.815], [-4.688, 2.851, -10.785], [-2.642, -1.125, -10.781], [-5.254, -1.725, -10.781], [-1.26, 5.087, -10.65], [-3.972, 0.672, -10.325], [-2.465, 3.102, -10.325], [-1.112, 0.584, -10.322], [-2.529, -1.435, -8.498], [-5.046, -1.47, -8.503], [-5.01, 2.909, -8.504], [-1.259, 5.085, -8.473], [-2.512, 2.92, -8.452], [-1.249, 0.71, -8.447], [-3.791, 0.722, -8.45], [-3.776, 3.647, -8.0], [-3.789, -0.737, -7.998], [-5.021, -2.912, -8.003], [-1.251, 3.631, -7.981], [-1.264, -0.738, -7.98], [-5.04, 1.464, -7.98], [-2.517, 1.452, -7.968], [-3.785, -0.737, -6.428], [-3.782, 3.639, -6.428], [-1.254, 3.633, -6.421], [-2.519, 1.453, -6.422], [-5.028, -2.912, -6.424], [-5.04, 1.459, -6.417], [-1.263, -0.735, -6.422], [-3.778, 2.182, -5.913], [-2.523, -0.008, -5.918], [-5.035, -0.002, -5.914], [-1.254, 2.176, -5.913], [-2.522, 4.359, -5.917], [-0.003, -0.005, -5.914], [-3.775, -2.183, -5.912], [-5.035, 0.003, -4.369], [-3.775, 2.185, -4.368], [-2.52, 4.359, -4.37], [-2.516, 0.002, -4.369], [-3.772, -2.175, -4.366], [0.006, -0.002, -4.368], [-1.254, 2.177, -4.366], [-5.034, -1.452, -3.852], [-1.261, 5.086, -3.849], [-3.776, 0.73, -3.854], [-5.032, 2.913, -3.854], [-1.254, 0.723, -3.852], [-2.514, 2.906, -3.851], [-2.515, -1.448, -3.851], [-5.036, -1.454, -2.313], [-1.259, 5.088, -2.313], [-3.777, 0.727, -2.313], [-5.036, 2.907, -2.313], [-1.259, 0.727, -2.313], [-2.518, 2.907, -2.313], [-2.518, -1.454, -2.313], [-3.777, -0.727, -1.799], [-5.036, 1.454, -1.799], [-2.518, 1.454, -1.799], [-3.777, 3.634, -1.799], [-5.036, -2.907, -1.799], [-1.259, 3.634, -1.799], [-1.259, -0.727, -1.799], [-3.777, -0.727, -0.257], [-5.036, 1.454, -0.257], [-2.518, 1.454, -0.257], [-3.777, 3.634, -0.257], [-5.036, -2.907, -0.257], [-1.259, 3.634, -0.257], [-1.259, -0.727, -0.257], [-2.518, 0.0, 0.257], [-3.777, 2.18, 0.257], [-1.259, 2.18, 0.257], [-2.518, 4.361, 0.257], [-3.777, -2.18, 0.257], [-5.036, 0.0, 0.257], [-1.259, 6.541, 0.257], [-2.518, 0.0, 1.799], [-3.777, 2.18, 1.799], [-1.259, 2.18, 1.799], [-2.518, 4.361, 1.799], [-3.777, -2.18, 1.799], [-5.036, 0.0, 1.799], [-1.259, 6.541, 1.799], [-1.259, 0.727, 2.313], [-2.518, 2.907, 2.313], [-5.036, -1.454, 2.313], [-1.259, 5.088, 2.313], [-2.518, -1.454, 2.313], [-3.777, 0.727, 2.313], [-5.036, 2.907, 2.313], [-1.262, 0.731, 3.85], [-2.522, 2.907, 3.85], [-5.036, -1.457, 3.85], [-1.258, 5.086, 3.851], [-2.516, -1.453, 3.851], [-3.778, 0.726, 3.853], [-5.036, 2.91, 3.85], [-2.52, 1.455, 4.361], [-5.038, 1.455, 4.361], [-3.778, 3.635, 4.362], [-1.257, -0.725, 4.361], [-5.037, -2.91, 4.366], [-1.262, 3.63, 4.358], [-3.777, -0.731, 4.359], [-5.045, -2.907, 5.907], [-5.038, 1.46, 5.902], [-2.53, 1.457, 5.902], [-1.258, -0.727, 5.906], [-3.78, 3.636, 5.904], [-1.259, 3.634, 5.902], [-3.779, -0.723, 5.901], [-3.784, -2.18, 6.412], [-2.519, 4.359, 6.417], [-5.038, 0.004, 6.414], [-3.784, 2.182, 6.421], [-1.27, 2.18, 6.417], [-2.518, 0.001, 6.413], [0.0, 0.002, 6.42], [-3.78, -2.173, 7.958], [-5.032, 0.005, 7.957], [-2.518, 4.37, 7.96], [-3.787, 2.185, 7.96], [-1.261, 2.187, 7.961], [-2.516, 0.007, 7.956], [-5.035, -4.354, 7.96], [-1.256, 5.094, 8.466], [-1.256, 0.738, 8.465], [-3.77, 0.726, 8.463], [-5.035, -1.453, 8.47], [-2.532, 2.91, 8.459], [-2.526, -1.447, 8.47], [-5.037, 2.92, 8.473], [-1.258, 5.094, 10.011], [-1.252, 0.742, 10.025], [-3.773, 0.726, 10.022], [-2.532, 2.914, 10.021], [-5.036, -1.458, 10.045], [-2.528, -1.439, 10.045], [-5.026, 2.921, 10.047], [-1.267, -0.705, 10.499], [-1.272, 3.624, 10.498], [-5.02, 1.46, 10.501], [-2.517, 1.459, 10.519], [-3.799, -0.719, 10.547], [-3.767, 3.661, 10.549], [-5.024, -2.92, 10.55], [-1.31, 3.452, 12.374], [-1.399, -0.572, 12.376], [-4.842, 1.518, 12.375], [-2.519, 1.468, 12.704], [-3.554, 3.921, 12.834], [-4.124, -0.658, 12.838], [-4.909, -3.222, 12.84], [-2.096, -0.69, 14.868], [-4.574, 2.173, 14.868], [-0.861, 2.89, 14.869], [-0.377, 0.729, 15.708], [-4.205, -0.026, 15.704], [-2.946, 3.667, 15.715], [-3.77, -2.177, 16.699], [-2.509, 1.454, 16.638], [-1.248, 5.09, 16.634], [-0.422, 0.72, 18.328], [-4.186, 0.015, 18.328], [-2.914, 3.628, 18.327], [-1.247, 5.088, 19.222], [-3.766, -2.18, 19.224], [-2.507, 1.454, 19.219], [-4.618, 2.188, 20.116], [-2.087, -0.742, 20.115], [-0.816, 2.915, 20.116], [-1.248, 5.087, 21.81], [-3.765, -2.18, 21.808], [-2.507, 1.453, 21.742], [-0.859, 2.908, 22.732], [-4.59, 2.152, 22.731], [-2.07, -0.7, 22.733]]}, "structure_relaxed_in_r2scan": {"lattice_angstrom": [[-1.259, 6.541, 0.0], [-5.035, -4.361, 0.0], [1.188, 3.641, 36.459]], "species": ["Pt", "Pt", "Pt", "Pt", "Pt", "Pt", "Pt", "Si", "Si", "Si", "C", "C", "C", "C", "C", "C", "C", "C", "C", "C", "C", "C", "C", "C", "C", "C", "C", "C", "C", "C", "C", "C", "C", "C", "C", "C", "C", "C", "C", "C", "C", "C", "C", "C", "C", "C", "C", "C", "C", "C", "C", "C", "C", "C", "C", "C", "C", "C", "C", "C", "C", "C", "C", "C", "C", "C", "C", "C", "C", "C", "C", "C", "C", "C", "C", "C", "C", "C", "C", "C", "C", "C", "C", "C", "C", "C", "C", "C", "C", "C", "C", "C", "C", "C", "C", "C", "C", "C", "C", "C", "C", "C", "C", "C", "C", "C", "C", "C", "C", "C", "C", "C", "C", "C", "C", "C", "C", "C", "C", "C", "C", "C", "C", "C", "C", "C", "C", "C", "C", "C", "C", "C", "C", "C", "C", "C", "C", "C", "C", "C", "C", "C", "C", "C", "C", "C", "C", "C", "C", "C", "Si", "Si", "Si", "Pt", "Pt", "Pt", "Pt", "Pt", "Pt", "Pt", "Si", "Si", "Si", "Pt", "Pt", "Pt", "Pt", "Pt", "Pt", "Si", "Si", "Si", "Pt", "Pt", "Pt", "Pt", "Pt", "Pt", "Si", "Si", "Si"], "cartesian_positions_angstrom": [[-4.284, 0.028, -12.815], [-0.333, 0.761, -12.826], [-2.856, 3.596, -12.81], [-4.742, 2.876, -10.695], [-2.632, -1.131, -10.766], [-5.222, -1.687, -10.714], [-1.265, 5.075, -10.708], [-3.98, 0.673, -10.328], [-2.485, 3.107, -10.334], [-1.08, 0.594, -10.33], [-2.526, -1.434, -8.482], [-5.045, -1.469, -8.473], [-5.014, 2.914, -8.472], [-1.258, 5.093, -8.457], [-2.507, 2.924, -8.454], [-1.246, 0.718, -8.444], [-3.793, 0.73, -8.448], [-3.769, 3.649, -7.99], [-3.783, -0.726, -7.99], [-5.026, -2.91, -7.988], [-1.251, 3.638, -7.982], [-1.264, -0.728, -7.982], [-5.036, 1.465, -7.982], [-2.517, 1.458, -7.975], [-3.774, -0.727, -6.421], [-3.779, 3.645, -6.423], [-1.252, 3.641, -6.419], [-2.513, 1.459, -6.424], [-5.021, -2.899, -6.424], [-5.034, 1.464, -6.422], [-1.259, -0.728, -6.42], [-3.772, 2.19, -5.916], [-2.513, 0.003, -5.915], [-5.03, 0.005, -5.915], [-1.249, 2.186, -5.913], [-2.516, 4.367, -5.913], [0.002, 0.003, -5.915], [-3.77, -2.172, -5.906], [-5.035, 0.003, -4.367], [-3.775, 2.185, -4.368], [-2.517, 4.364, -4.367], [-2.518, 0.0, -4.364], [-3.773, -2.179, -4.363], [0.003, 0.006, -4.365], [-1.254, 2.184, -4.366], [-5.032, -1.45, -3.851], [-1.257, 5.092, -3.855], [-3.778, 0.731, -3.854], [-5.032, 2.909, -3.85], [-1.254, 0.731, -3.855], [-2.513, 2.91, -3.856], [-2.515, -1.454, -3.848], [-5.036, -1.454, -2.313], [-1.259, 5.088, -2.313], [-3.777, 0.727, -2.313], [-5.036, 2.907, -2.313], [-1.259, 0.727, -2.313], [-2.518, 2.907, -2.313], [-2.518, -1.454, -2.313], [-3.777, -0.727, -1.799], [-5.036, 1.454, -1.799], [-2.518, 1.454, -1.799], [-3.777, 3.634, -1.799], [-5.036, -2.907, -1.799], [-1.259, 3.634, -1.799], [-1.259, -0.727, -1.799], [-3.777, -0.727, -0.257], [-5.036, 1.454, -0.257], [-2.518, 1.454, -0.257], [-3.777, 3.634, -0.257], [-5.036, -2.907, -0.257], [-1.259, 3.634, -0.257], [-1.259, -0.727, -0.257], [-2.518, 0.0, 0.257], [-3.777, 2.18, 0.257], [-1.259, 2.18, 0.257], [-2.518, 4.361, 0.257], [-3.777, -2.18, 0.257], [-5.036, 0.0, 0.257], [-1.259, 6.541, 0.257], [-2.518, 0.0, 1.799], [-3.777, 2.18, 1.799], [-1.259, 2.18, 1.799], [-2.518, 4.361, 1.799], [-3.777, -2.18, 1.799], [-5.036, 0.0, 1.799], [-1.259, 6.541, 1.799], [-1.259, 0.727, 2.313], [-2.518, 2.907, 2.313], [-5.036, -1.454, 2.313], [-1.259, 5.088, 2.313], [-2.518, -1.454, 2.313], [-3.777, 0.727, 2.313], [-5.036, 2.907, 2.313], [-1.265, 0.724, 3.852], [-2.525, 2.909, 3.852], [-5.043, -1.452, 3.852], [-1.264, 5.088, 3.85], [-2.525, -1.454, 3.85], [-3.781, 0.727, 3.852], [-5.045, 2.906, 3.851], [-2.522, 1.455, 4.364], [-5.04, 1.453, 4.365], [-3.785, 3.634, 4.361], [-1.265, -0.73, 4.365], [-5.042, -2.906, 4.362], [-1.266, 3.635, 4.368], [-3.782, -0.727, 4.362], [-5.036, -2.909, 5.902], [-5.034, 1.452, 5.907], [-2.516, 1.452, 5.906], [-1.257, -0.729, 5.907], [-3.775, 3.626, 5.903], [-1.261, 3.634, 5.91], [-3.776, -0.727, 5.904], [-3.775, -2.183, 6.415], [-2.521, 4.359, 6.421], [-5.034, -0.002, 6.422], [-3.775, 2.173, 6.419], [-1.257, 2.18, 6.416], [-2.514, -0.002, 6.416], [0.003, -0.001, 6.423], [-3.776, -2.181, 7.958], [-5.036, -0.004, 7.968], [-2.521, 4.36, 7.965], [-3.777, 2.179, 7.963], [-1.259, 2.179, 7.96], [-2.521, -0.001, 7.96], [-5.034, -4.356, 7.968], [-1.259, 5.09, 8.473], [-1.26, 0.731, 8.464], [-3.773, 0.722, 8.466], [-5.032, -1.462, 8.468], [-2.522, 2.905, 8.468], [-2.524, -1.455, 8.469], [-5.03, 2.914, 8.465], [-1.25, 5.092, 10.022], [-1.247, 0.729, 10.027], [-3.763, 0.724, 10.026], [-2.509, 2.907, 10.031], [-5.028, -1.462, 10.036], [-2.515, -1.448, 10.034], [-5.016, 2.912, 10.032], [-1.261, -0.714, 10.494], [-1.252, 3.625, 10.496], [-5.007, 1.458, 10.493], [-2.505, 1.453, 10.506], [-3.785, -0.725, 10.516], [-3.755, 3.651, 10.515], [-5.016, -2.925, 10.515], [-1.271, 3.44, 12.374], [-1.417, -0.586, 12.374], [-4.81, 1.514, 12.369], [-2.49, 1.474, 12.75], [-3.569, 3.875, 12.751], [-4.05, -0.689, 12.737], [-4.899, -3.222, 12.799], [-2.139, -0.745, 14.859], [-4.493, 2.169, 14.853], [-0.877, 2.954, 14.846], [-0.367, 0.726, 15.459], [-4.21, -0.007, 15.769], [-2.944, 3.674, 15.812], [-3.847, -2.2, 16.685], [-2.444, 1.434, 16.633], [-1.271, 5.171, 16.631], [-0.413, 0.726, 18.369], [-4.206, 0.026, 18.331], [-2.957, 3.641, 18.33], [-1.27, 5.098, 19.246], [-3.8, -2.158, 19.274], [-2.516, 1.453, 19.217], [-4.619, 2.196, 20.16], [-2.111, -0.731, 20.16], [-0.868, 2.929, 20.118], [-1.272, 5.02, 21.861], [-3.881, -2.138, 21.858], [-2.468, 1.498, 21.807], [-0.922, 2.929, 23.053], [-4.636, 2.161, 22.674], [-2.112, -0.7, 22.717]]}}], "notes_on_the_results": {"notes": ["the chemical potentials given are in the middle of the range that the two crystals allow; the search could add or remove atoms at those, as if from a reservoir, and the interface energy includes what that gained; had the two crystals been their only source, with pure elements left over, the same cells would give about 3.5 J/m², or less if those elements reacted in turn", "the learned potential has this contact's own cell up to 4% from r²SCAN's, so its choice of cells, and the strain energy that the interface energy rests on, are less sure"]}, "run_times": ["structure search with the learned potential PET-MAD, 2 runs (181 atoms): 1,189 to 1,214 s each on 16 vCPUs (AMD EPYC).", "r²SCAN relaxation in our DFT code, 2 runs (181 atoms): 116 to 200 s each on 16 vCPUs (AMD EPYC).", "r²SCAN single point in our DFT code (181 atoms): 617 s on 16 vCPUs (AMD EPYC).", "r²SCAN single point in our DFT code (181 atoms): 228 s on 16 vCPUs (AMD EPYC)."]}